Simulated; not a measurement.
{"formula": "FeRh2Zn", "space_group": "P4/mmm", "property": "magnetocrystalline anisotropy and orbital moments", "method": {"name": "r²SCAN with spin–orbit coupling, in the projected form, by second variation, summed by tetrahedra", "program": "dft", "known_error": "On 20 ferromagnetic metals in our tests, given their measured structures and orders, it had the measured easy direction for 16 and the anisotropy constant within a factor of two for 10, but another order can reverse its sign. r²SCAN has no unique form for spins that can tilt. On 60 random magnets with small cells, in the DFT code but with smearing, older PAW data and coarser k-meshes, the spin–orbit part in its multicollinear form, which we trust less, differed from the projected form's by a median of 21%, and had the other sign for 6. In the projected form, second variation came within 10% of self-consistent runs for 56 of the 58 of those that had both."}, "notes": ["The anisotropy is for 0 K, and includes the dipolar energy. We haven't tested the orbital moments against measurements.", "The remaining notes are on the crystal's structure and ground state.", "r²SCAN can give a metal moments that are too large, or that the real one lacks, and can choose the wrong order."], "caution": "Some of these results are doubtful; see the notes after them.", "values": {"anisotropy_constant_MJ_per_m3": -0.31, "anisotropy_energy_meV_per_magnetic_atom": -0.1, "easy_plane_at_right_angles_to": "c", "direction_is_clear_of_the_k_point_error": true, "field_that_turns_it_out_of_the_plane_T": 0.77, "spin_magnetisation_T": 1.01, "orbital_moments_μB": {"spins along c": {"Fe": 0.065, "Rh": 0.043}, "spins along a": {"Fe": 0.053, "Rh": 0.04}}}, "structure": {"cell": {"a": 2.993, "c": 5.946}, "sites": [["Fe", "1a", 0, 0, 0], ["Rh", "2h", 0.5, 0.5, 0.2459], ["Zn", "1b", 0, 0, 0.5]], "relaxed_in": "r²SCAN", "starting_structure": "a calculated one from the Open Quantum Materials Database"}, "ground_state": {"method": "r²SCAN", "program": "dft", "energy_above_hull_meV_per_atom": 0, "magnetic_order": "ferromagnetic"}, "notes_on_the_results": {"notes": ["Spin–orbit coupling is added to the collinear state by second variation. In r²SCAN the spin moments within atomic spheres are Fe 3.43, Rh 0.70, Zn −0.03 μB. The magnetic atoms are taken to be those of Fe.", "The spins lie in the plane at right angles to c. Along c they cost 0.103 meV per magnetic atom more, so K = −0.308 MJ/m³, to within about 0.030 from the k-points and how they are summed.", "In meV per magnetic atom, the energy along a less that along c is made of −0.018 from spin–orbit coupling in second variation with smearing, −0.003 from removing the smearing and −0.081 from the dipolar fields between the atoms (without a sample's shape). Half the change in each element's spin–orbit energy is Fe +0.302, Rh −0.306, Zn +0.006. That splits what two elements cause together equally between them, and would add up to the first part if second order were exact.", "Orbital moments are means over a site's atoms, projected on orthogonalised (Löwdin) atomic orbitals, in second variation, and positive where parallel to the atom's spin.", "As a magnet it has no easy axis, and so no magnetic hardness.", "The elements' parts nearly cancel, so second variation may be far off a self-consistent result.", "The dipolar part is summed over the spin density of the run without spin–orbit coupling. It leaves out each atom's field on itself, taking an atom to be all the points that lie nearest to it.", "In its projected form, r²SCAN sees the spin density only along the direction that is being tested, so a tilt of the spins away from that direction has no exchange field.", "By the DFT code's own check, second variation's spin–orbit part may be off even in sign, through terms of higher order in the coupling or too coarse a k-mesh.", "The finest k-mesh has 31,941 points. The directions' energies are summed on it by tetrahedra, which have no smearing but converge more slowly with the k-mesh. The density, the spin and orbital moments and the elements' shares have a Gaussian smearing of 0.1 eV. The PAW data and the cutoff, of 561 eV, are the defaults of the DFT code."]}, "run_times": {"this_property": ["r²SCAN single point (4 atoms, 1,183 k-points, spin-polarised): 36 s on 4 vCPUs (Intel Xeon).", "NumPy and SciPy, dipolar sum over the spin density: 4 s on 4 vCPUs (Intel Xeon).", "r²SCAN single point with force-theorem magnetic anisotropy, continued from the converged state, 2 runs (4 atoms, 1,183 k-points, spin-polarised): 4.8 min (9,464-point k-mesh for the non-self-consistent bands) and 9.8 min (31,941-point k-mesh for the non-self-consistent bands) on 4 vCPUs (Intel Xeon).", "Together these used 61 vCPU-minutes."]}}